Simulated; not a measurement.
{"formula": "BiVO4", "space_group": "I4_1/a", "property": "elastic stiffness", "method": {"name": "r²SCAN, from the stresses under strains of about 1% with the atoms relaxed, at 0 K", "program": "dft", "known_error": "In our tests of r²SCAN on semiconductors and insulators without moments, the bulk modulus was typically 6% from the measured one (167 crystals), and the shear modulus 4%, mostly too high (57)."}, "notes": ["The constants are the independent ones, in Voigt's notation, with x along a and y in the plane of a and b.", "The first three moduli are a polycrystal's, as Hill's means of Reuss's and Voigt's bounds, and they give the sound speeds and the Debye temperature. The hydrostatic bulk modulus is a single crystal's, in the limit of zero pressure. The minimum conductivity is Cahill's estimate of what vibrations alone would carry in the same solid fully disordered, at high temperature, and isn't the crystal's.", "An elastically stable crystal can still have unstable vibrations.", "The values leave out spin–orbit coupling.", "The remaining notes are on the crystal's structure and ground state.", "With spin–orbit coupling a gap in r²SCAN is usually too narrow, so it needn't be nearer the real one than the gap without."], "structure": {"origin_choice": 2, "cell": {"a": 5.121, "c": 11.621}, "sites": [["Bi", "4a", 0, 0.25, 0.125], ["V", "4b", 0, 0.25, 0.625], ["O", "16f", 0.1391, 0.0011, 0.7037]], "relaxed_in": "r²SCAN", "starting_structure": "a calculated one from the Materials Project"}, "values": {"bulk_modulus_GPa": 137, "shear_modulus_GPa": 45.7, "young_modulus_GPa": 123, "poisson_ratio": 0.35, "elastically_stable": true, "elastic_constants_GPa": {"C11": 206, "C12": 135, "C13": 96.2, "C33": 176, "C44": 42.4, "C66": 73.1, "C16": -21.7}, "density_g_per_cm3": 7.06, "hydrostatic_bulk_modulus_GPa": 135, "bulk_modulus_bounds_GPa": [135, 138], "shear_modulus_bounds_GPa": [42.3, 49.0], "universal_anisotropy_index": 0.81, "bulk_over_shear_modulus": 2.99, "young_moduli_along_x_y_z_GPa": [93.2, 93.2, 122], "linear_compressibilities_along_x_y_z_per_TPa": [1.92, 1.92, 3.58], "longitudinal_sound_speed_km_per_s": 5.29, "transverse_sound_speed_km_per_s": 2.54, "mean_sound_speed_km_per_s": 2.86, "debye_temperature_K": 365, "minimum_lattice_thermal_conductivity_W_per_m_K": 1.1}, "measured": ["Measured on BiVO4 (C2/c): bulk modulus 150 GPa.", "Measured on BiVO4 (pucherite, Pbcn): density 6.57 g/cm³.", "Measured on BiVO4 (pucherite, Pbcn): density 6.57 g/cm³ (calculated from X-ray cell).", "Measured on BiVO4 (pucherite, Pbcn): density 6.63 g/cm³ (calculated from unit cell, X-ray)."], "ground_state": {"method": "r²SCAN", "program": "dft", "energy_above_hull_meV_per_atom": 0, "magnetic_order": "none"}, "notes_on_the_results": {"notes": ["The remaining notes are on the crystal's structure and ground state.", "The crystal's relaxation began in space group C2/c with 12 atoms in the primitive cell, and ended within 0.03 Å of the higher symmetry of space group I4_1/a.", "Without spin–orbit coupling, a wide gap in r²SCAN of an oxide of Bi is typically within about 10% of the measured edge of absorption."]}, "run_times": {"this_property": ["r²SCAN relaxation in a fixed cell for the elastic constants, 4 runs (12 atoms, 128 k-points): from 24 s (7 steps) to 64 s (8 steps) on 16 vCPUs, summing to 3.0 min.", "r²SCAN relaxation in a fixed cell for the elastic constants (12 atoms, 128 k-points, 1 step): 13 s on 4 vCPUs (Intel Xeon).", "Together these used 48 vCPU-minutes."]}}